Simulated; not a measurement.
{"formula": "KIO2F2", "space_group": "Pca2_1", "property": "effective masses", "method": {"name": "r²SCAN without spin–orbit coupling or phonons, as the bare bands' conductivity masses, averaged over each edge's carriers at 300 K", "program": "The DFT code and BoltzTraP2 26.3.1", "known_error": "We have no test on bands as narrow as its holes', whose masses depend strongly on the functional, and whose real carriers often hop as small polarons, while in our tests the electrons' masses of 12 semiconductors were 8% off HSE06's."}, "notes": ["A carrier's mass is the harmonic mean over directions.", "The distance to the next band is the least at one k-point, among the states within 0.1 eV of the edge.", "Spin–orbit coupling on its heavy atoms can change the masses markedly.", "Values are capped at 50 mₑ. A heavier mass is only rough, and the interpolation's noise can make it far too light.", "Coordinates of k are in the reciprocal axes of the conventional cell.", "The remaining notes are on the crystal's structure and ground state.", "The gap of a halide in r²SCAN is typically 25 to 35% too narrow, by our tests.", "With spin–orbit coupling a gap in r²SCAN is usually too narrow, so it needn't be nearer the real one than the gap without."], "caution": "Some of these results are doubtful; see the notes after them.", "values": {"electron_mass_mₑ": 1.5, "electron_masses_by_direction_mₑ": {"along c": 0.8, "along a": 2.5, "along b": 2.9}, "electron_density_of_states_mass_mₑ": 2.5, "effective_density_of_conduction_states_at_300_K_per_cm3": 9.8e+19, "conduction_bottom_at": "zone-boundary point k = (0, 0.5, 0)", "distance_to_the_next_conduction_band_eV": 0.0, "hole_mass_mₑ": 5.1, "hole_masses_by_direction_mₑ": {"along c": 2.2, "along a": 8.1, "along b": "over 50"}, "hole_density_of_states_mass_mₑ": 12, "effective_density_of_valence_states_at_300_K_per_cm3": 1e+21, "valence_top_at": "near k = (0.28, 0, 0)", "distance_to_the_next_valence_band_eV": 0.0}, "structure": {"cell": {"a": 8.296, "b": 6.076, "c": 8.319}, "sites": [["K", "4a", 0.2108, 0.0374, 0], ["I", "4a", -0.003, 0.4319, 0.2838], ["O", "4a", 0.0433, 0.6527, 0.9853], ["O", "4a", 0.2002, 0.3386, 0.2606], ["F", "4a", 0.0692, 0.7278, 0.3635], ["F", "4a", 0.0794, 0.8706, 0.7069]], "relaxed_in": "r²SCAN", "starting_structure": "a calculated one from the Materials Project"}, "ground_state": {"method": "r²SCAN", "program": "dft", "energy_above_hull_meV_per_atom": 0, "magnetic_order": "none"}, "notes_on_the_results": {"notes": ["Holes, whose edge lies at a point near k = (0.28, 0, 0): 2.16 mₑ along c, 8.14 along a and 270 along b, with a harmonic mean of 5.08. Their density-of-states mass, with all bands and valleys, is 12.0 mₑ. At the edge's own wavevector, the next band lies 0.08 eV lower. Among the states within 0.1 eV of the edge, that vertical distance falls to zero.", "HSE06 puts the valence top at Γ, so the holes' masses may differ from these."]}, "run_times": {"this_property": ["r²SCAN single point with band energies, 6 runs (24 atoms, 24 k-points): from 19 s (bands at 34 k-points) to 73 s (bands at 320 k-points) on 16 vCPUs (AMD EPYC), summing to 4.4 min.", "r²SCAN single point with band energies (24 atoms, 24 k-points, bands at 1 k-point): 20 s on 4 vCPUs (AMD EPYC).", "BoltzTraP2, band interpolation and Boltzmann transport (24 atoms, 10 bands, 473 irreducible k-points): 13 s on 4 vCPUs (AMD EPYC).", "Together these used 73 vCPU-minutes."]}}